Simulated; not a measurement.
{"formula": "Cd4Te2SeS", "space_group": "I-42m", "property": "point defect", "of": {"defect": "F on S's site"}, "method": {"name": "r²SCAN+rVV10 supercell at one k-point, searched from several starting structures in PBEsol, corrected for its size, and set against HSE06's band edges", "program": "VASP 6.6.1, with our DFT code for the band edges and the permittivity, and pydefect 0.10.1 for the correction", "known_error": "Twenty donors' levels were 0.15 eV from measured ones on average, but the seven deeper than 0.1 eV were 0.4 off and the worst 1.4; formation energies were 0.5 eV off for Schottky and Frenkel pairs, nearly all in halides, and a like calculation of neutral oxygen vacancies was 0.8 eV off."}, "notes": ["Charges from +1 to −1 were calculated, in a supercell of 48 atoms whose images lie 11.7 Å apart. There, at one mean-value k-point, away from Γ, VASP relaxed eleven defect structures with PBEsol, and then, with r²SCAN+rVV10, the best at each charge that the defect held. A relaxation stops, often at its first step in the second functional, once it is predicted to gain under 4 meV more in the first or 8 meV in the second, and that gain is counted. One that runs out of steps may have up to 50 meV left. The size correction (after Kumagai and Oba) uses a static permittivity of 10.2 to 10.3 by axis.", "F₂ is taken as no richer than at 1000 K and 1 bar, and all else is at 0 K.", "Only the nearest neighbours are listed, so longer bonds may be left out.", "The remaining notes are on the crystal's structure and ground state.", "Without spin–orbit coupling, a narrow gap in r²SCAN+rVV10 of a compound of Sb, Te, Hg or Tl can be too wide as well as too narrow.", "With spin–orbit coupling a gap in r²SCAN+rVV10 is usually too narrow, so it needn't be nearer the real one than the gap without."], "structure": {"cell": {"a": 6.262, "c": 12.422}, "sites": [["Cd", "8i", 0.2426, 0.2426, 0.3871], ["Te", "4d", 0, 0.5, 0.25], ["Se", "2a", 0, 0, 0], ["S", "2b", 0, 0, 0.5]], "relaxed_in": "r²SCAN+rVV10", "starting_structure": "a calculated one from the Alexandria database"}, "values": {"host_band_gap_eV": 1.38, "stable_charges": [1, -1], "transition_levels": [{"charges": "+1/-1", "above_valence_band_eV": 1.22, "below_conduction_band_eV": 0.16}], "formation_energy_with_fermi_level_at_valence_band_top_eV": {"+1": 0.03, "-1": 2.47}, "formation_energy_with_fermi_level_in_mid_gap_eV": 0.72, "growth_for_these_energies": {"favours_the_defect": "most", "chemical_potentials_from_elements_at_0_K_eV": {"F": -3.79, "S": -1.57}, "in_equilibrium_with": ["the phases into which the crystal would decompose, in its place", "elemental Cd", "solid CdS from the Materials Project", "solid CdF₂ from the Materials Project"]}}, "ground_state": {"method": "r²SCAN+rVV10", "program": "our DFT code", "energy_above_hull_meV_per_atom": 26, "magnetic_order": "none"}, "notes_on_the_results": {"notes": ["Aligned by the mean electrostatic potential, HSE06's valence-band top lies 0.25 eV below r²SCAN+rVV10's, and its conduction-band bottom 0.22 eV above r²SCAN+rVV10's, whose gap is 0.92 eV with the supercell's settings. These values leave out spin–orbit coupling, which narrows the ground state's gap by 0.21 eV. Unless it is said below, a deep level stays put while those edges move, so its depth changes by that edge's shift.", "The level (+1/−1) takes more than one electron at once (negative U), and there the charge 0 lies 0.14 eV higher by a hydrogen-like estimate.", "At a charge of +1, it has 3 Cd at 2.35 to 2.41 Å, where S had 4 Cd at 2.57 Å (of which 1 Cd is now 4.09 Å away), and lies 0.6 Å off the site, and one Cd atom has moved 0.9 Å away from the defect's site. At a charge of −1, it has 2 Cd at 2.22 Å, where S had 4 Cd at 2.57 Å (of which 2 Cd are now 2.77 to 3.25 Å away), and lies 1.3 Å off the site, and one Cd atom has moved 0.8 Å towards the defect's site.", "These energies put the crystal 26 meV per atom above its competing phases of other formulas, which is within the functional's error, so it is taken as level with them, which narrows the chemical potentials' range or fixes them."]}, "run_times": {"this_property": ["Our DFT code, r²SCAN single point, 2 runs (8 atoms): 8 s (36 k-points) and 11 s (147 k-points) on 4 vCPUs (Intel Xeon).", "Our DFT code, r²SCAN single point with band energies, 3 runs (8 atoms): from 9 s (5×5×5 k-mesh, bands at 3 k-points) to 32 s (5×5×5 k-mesh, bands at 61 k-points) on 4 vCPUs (Intel Xeon), summing to 52 s.", "Our DFT code, HSE06 single point with band energies (8 atoms, 75 k-points, bands at 1 k-point): 85 s on 16 vCPUs (Intel Xeon).", "Our DFT code, r²SCAN DFPT Γ-point phonons, permittivity and Born charges with their ground state (8 atoms, 5×5×5 k-mesh, 9×9×9 k-mesh for the density and further k-points of its own for the field's response): 3.0 min on 4 vCPUs (Intel Xeon 6975P-C).", "pydefect, finite-size charge corrections, 9 runs: 2 s each on 4 vCPUs (AMD EPYC), summing to 18 s.", "Its runs, timed or not, include those on the perfect crystal, and any on an element, but not those behind its hull of competing phases."]}}